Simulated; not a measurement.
{"formula": "HfTi2NiPd3As4", "space_group": "Pm", "property": "band gap", "method": {"name": "HSE06, without phonons or spin–orbit coupling, but for the values that name the coupling", "program": "dft", "known_error": "In our tests HSE06 closed several narrow gaps, of up to 0.3 eV, and an optical one of 0.75 eV. A zero can also be false where the real crystal has a lower symmetry."}, "values": {"band_gap_eV": 0.0, "band_gap_with_spin_orbit_eV": 0.0}, "structure": {"cell": {"a": 6.348, "b": 3.791, "c": 7.567, "beta": 91.79}, "sites": [["Hf", "1a", 0, 0, 0], ["Ti", "1b", 0.0798, 0.5, 0.3756], ["Ti", "1b", 0.5718, 0.5, 0.4933], ["Ni", "1a", 0.3912, 0, 0.249], ["Pd", "1a", 0.9015, 0, 0.6282], ["Pd", "1b", 0.185, 0.5, 0.7565], ["Pd", "1b", 0.6828, 0.5, 0.1166], ["As", "1a", 0.3057, 0, 0.5505], ["As", "1a", 0.784, 0, 0.3161], ["As", "1b", 0.2882, 0.5, 0.0835], ["As", "1b", 0.7465, 0.5, 0.7982]], "relaxed_in": "r²SCAN", "starting_structure": "a calculated one from the Open Quantum Materials Database"}, "ground_state": {"method": "r²SCAN", "program": "dft", "energy_above_hull_meV_per_atom": 19, "band_gap_eV": 0.0, "band_gap_with_spin_orbit_eV": 0.0, "magnetic_order": "none"}, "notes_on_the_results": {"notes": ["The valence and conduction bands overlap, by at least 0.43 eV.", "When HSE06 is made self-consistent with spin–orbit coupling, any gap is still under 0.05 eV."]}, "run_times": {"this_property": ["HSE06 single point with band energies (11 atoms, 105 k-points, bands at 14 k-points): 10 min on 16 vCPUs (AMD EPYC).", "HSE06+SOC single point with band energies (11 atoms, 105 k-points, bands at 2 k-points): 18 min on 32 vCPUs (AMD EPYC).", "Together these used 12 vCPU-hours."]}}